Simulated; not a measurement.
{"film": "Cu", "face": "Cu(111)", "precursor": "Cu(hfac)(vtms)", "co_reactants": ["CH3CH(CH3)OH"], "abbreviations": {"vtms": "vinyltrimethylsilane, SiC5H12", "Hhfac": "hexafluoroacetylacetone (enol), C5H2O2F6", "hfac": "hexafluoroacetylacetonate, C5HO2F6"}, "about": "A calculated cycle of thermal atomic layer deposition (ALD), in growth on one face of the film itself, so it says nothing of nucleation on another material. Its values are calculated, and use a measurement only where they say so. The precursor and the process may never have been tried, and volatility wasn't calculated. * marks an adsorbed species, (g) a gas and (s) a solid. Formulas show which atoms are joined, and no multiple bonds.", "caveat": "In rev-vdW-DF2's tests of this slab with Cl, CO and an adatom, a finer k-mesh than the energies' moved an energy of adsorption by up to 0.02 eV (1.4%), a wider cell (where the site was the same) by 0.03 eV (2.2%), and more held layers by 0.04 eV (3.0%), where the percentages are of those energies' mean size.", "series": ["Thermal ALD on Cu(111) with CH3CH(CH3)OH, in which the metal's precursor changes", "Thermal ALD on Cu(111) from Cu(hfac)(vtms), in which the co-reactant changes", "Thermal ALD from Cu(hfac)(vtms) and CH3CH(CH3)OH, in which the film or its face changes"], "method": {"slab": "The slab was cut from the crystal at rev-vdW-DF2's lattice (a = 3.608 Å), and is 6.2 Å thick, with its lowest 50% of atoms held.", "dft": "Plane-wave PAW DFT in our DFT code. Each adsorbed fragment and each step was calculated alone on a slab about 11 to 14 Å wide. Learned potentials proposed poses and paths, and rev-vdW-DF2 gave the structures and the adsorbates' harmonic vibrations. r²SCAN+rVV10, optB88-vdW and RPBE are single points on those. optB88-vdW is close kin to rev-vdW-DF2, so their agreement shows little. RPBE has no dispersion, and can leave a molecule unbound on those structures, which acts as a false barrier to its landing, so its kinetics means little for bulky precursors.", "network": "The steps were listed by rule: the loss of each ligand, the scissions of small fragments, chosen transfers of H and of ligands, and the ways to volatile products. A step outside that list may be faster. A metal complex or silane that any of our cycles doses is taken only in the pose in which it lands, even where a step makes it on the face. Some have a form that is lower by 0.2 to about 2 eV, so such a step can be far too slow. A larger ligand breaks down only by the one or two routes that a rough search with the learned potential PET-MAD found easiest, and takes H in one order. That choice matters: for one Ru precursor, adding other cycles' carbon fragments cut the growth 7 to 600 times, and the precursor's own deposition thousands of times.", "rates": "Harmonic transition-state theory, on the adsorbates' own modes less a saddle's lowest, with those under 50 cm⁻¹ raised to that, and ideal gases with their full entropy. There's no tunnelling, and equivalent paths count once. Diffusion and a molecule's landing in its adsorbed state are assumed to have no barrier. An atom joins or leaves a solid, with no barrier, as a bare adatom. On a flat face a lone one usually lies well above the solid, so the last ligand may leave more easily at a real step or island. A metal atom can also do so with one of the face's O, as at a kink, and in a further run with one halogen. Either can give etching, which may or may not be real. Where DFT's layers of a compound film's own elements, or of Al or Zn, gather into islands, atoms also pass straight between those and the solids, which can speed etching as well as growth, though a step's values are a lone adatom's. Other atoms first have to leave theirs.", "simulation": "Our own mean-field rate equations, with 15 sites a nm² and nothing fitted to measurements, ran from the clean face for up to 100 cycles. Residues can go on building up for thousands, so even a growth that isn't marked as still changing may later fall, or stop. By-products never return, one with a metal, Si or B but no C or H leaves no faster than its vapour pressure in that functional allows (where it isn't also a reactant, and the calculated solids and 100 Pa of O2 can make it up; RPBE's is often many powers of ten above the others', and can give false etching), and the face keeps its structure. In a cycle, residues stay on top and block the face, and a solid that their chemical potentials favour is only noted. The precursor was also run by itself, on the steps that all its cycles on this face share, and once more with its metal's carbides, nitrides, oxides and phosphides free to grow and one atomic layer of the film within reach. Any carbon of its own can also become graphite, with no barrier, in a third such run, and in no other. In those three its own O, and its N except on a nitride, are crowded as its other fragments are. No other solid has a surface of its own, so the model can miss the growth of an oxide that ends a real window. The cycles ended sooner only where they repeated exactly, or were very slow to integrate. Any others are marked as still changing if their deposit varied by over 5% plus 0.005 atoms a nm² in the last 30, unless they swing. A swing's mean can depend on the time steps. Bare foreign adatoms that are under 1e-20 a site name no solid, unless the face also holds islands of them, or bare carbon chains.", "crowding": "A fragment's binding weakens as in DFT's layers of it, or of one with the same two or more atoms other than H, and steeply beyond the densest, which a small cell can make too sharp for a large ligand. Any other, and NH3, is raised by the layer's spreading pressure times its van der Waals footprint, and if it's volatile by at most its binding. Any attraction in DFT's layers is left out, unless single atoms gather into islands. A gas with a calculated vapour pressure counts as volatile above 1e-4 Pa, a sharp switch that can itself start or stop the growth. Only this cycle's own layers lend their curves, so another cycle on this face may crowd the same fragment differently. A molecule that may lie on top of the layer takes almost no room, so one that evaporates slowly can pile up past a layer. A metal complex's saddle is raised as its reactants are, and any other by the mean of its two sides. There are no hydrogen bonds between unlike species, so NH3 and H2O are hindered too much. In 5678 of our rev-vdW-DF2 calculations of a fragment or a saddle in a layer of another, made after this rule was chosen, the mean rise was 0.52 eV, and 0.80 eV by this rule, whose mean error was 0.50 eV (77% of the rises' mean size). 40% of those layers were of O, CO, Cl or F, and 75% on pure metals. A full layer can jam, since a step's products need their whole size in it, which can give a false lack of growth. Growth can be very sensitive to those sizes: making one residue 7% smaller cut one cycle's a hundredfold, and giving fragments that differ only in H their own sizes, in place of one, moved some onsets by over 200 K, in several functionals alike. The model also assumes that H crowds only H, that bare metal atoms crowd only each other, that a co-reactant's own O, N, halogen, Si, B, Al or Zn species crowd only each other (but for O beside a halide or oxide precursor), and that all the rest crowd each other. In DFT's layers those groups do crowd each other. The assumption stands in for a real layer's defects and for reactions on top of it, so the groups' amounts can add up to more than a real face holds. One further run has a single group. Where a layer was calculated in two cells, and its lone fragment binds more strongly in the wider one than in the narrower, that gain is left out, as is any smaller repulsion."}, "checks_against_measurements": ["This model missed our pass mark against published processes (70% of each outcome right, and temperatures within 50 K, better than guessing their median and 75% in order). So did an earlier version, whose cases guided its changes. It ran at its own doses, on flat faces, and is fitted to no case, but wasn't built blind to any. Growth counted, self-limited or not, at any temperature that the paper tried, unless one foreign solid stayed favoured. The figures are rev-vdW-DF2's. Its new cases are too few for a pass. Of 6 processes that grew the metal, it grew it in 3, but all of those are just old cases with one more dose. In 6 that grew an oxide or a nitride, it grew no metal, but nothing else either. For 7 precursors, its temperatures of decomposition were a mean 219 K from the published ones (42% of the absolute temperature; +162 K with its sign), or 120 K (23%; +40 K) if their carbon can become graphite, against 85 K for guessing their median. Many of the published ones are only upper bounds, and one is disputed. On the old cases, which are no test of the changes, it grew the metal in 19 of the 24 that did (RPBE in 4, and rev-vdW-DF2 in 2 if every adsorbate crowds every other), and wrongly in 3 of the 11 that didn't. It was off by 78 K (16%; +58 K) in 18 lowest reported temperatures of growth, against 47 K for guessing, and by 267 K (50%; +255 K) in 8 of decomposition, or 126 K (24%; +37 K) with graphite, against 86 K. Temperatures outside 50 to 650 °C count as those ends, and without graphite 9 of the 15 precursors didn't decompose below 650 °C. Most of the processes that grew the metal burn the ligands of Ru, Rh or Ir, and none confirms the model's growth from a chloride, or of a silicide or an aluminide.", "The model also missed our pass mark on published processes for Co, Cu, Ni, Pt, W and four nitrides, with no silicide or aluminide among them. They were listed beforehand, but the model was then changed after runs on closely related cycles, and a few weren't calculated. In rev-vdW-DF2 it grew the metal in 13 of 15 that did (7 if every adsorbate crowds every other, and 4 in RPBE), though two of those were only a Cu precursor's own decomposition. The count stayed at 13 until more of nitrogen's steps were added, which made it 14, but that came after these results had been seen, so the gain is no test. It grew the metal in just 2 of 12 more that had been set aside as poorer tests. It grew a conducting nitride in 2 of 10 that did, and only from 450 °C. Of 28 that gave an oxide, another nitride or nothing, it wrongly grew the conductor in 11 (4 with that crowding), and nothing in 14. With O₂ or O₃ as the only co-reactant, all 12 processes of Co, Cu, Ni and W really gave oxides, but it gave the metal in 7. It was off by a mean 122 K (23% of the absolute temperature; +89 K with its sign) in 11 lowest reported temperatures of growth, most of all on the nitrides, against 79 K for guessing their median. In 11 temperatures of decomposition, many only bounds and none on Cu or Ni, it was off by 264 K (51%; +264 K), or 135 K (26%; +84 K) with graphite, against 66 K. Those figures count as 650 °C the 2 that didn't grow below that, and the 7 that didn't decompose (1 with graphite).", "Against the tabulated enthalpies of 26 whole reactions of 12 precursors (halides, carbonyls and RuO₄), for each molecule of precursor, the mean absolute error was 1.57 eV (47% of the mean size) in rev-vdW-DF2, 1.59 (47%) in r²SCAN+rVV10, 1.94 (57%) in optB88-vdW and 1.76 (52%) in RPBE. Every one was too far uphill in every method, so the methods' spread doesn't show this error. VASP repeated three of them in all but RPBE, and was a further 0.05 to 0.36 eV uphill (2% to 13% of the error). In rev-vdW-DF2, 93 differences between them of over 0.3 eV (5.1 on average) were 15% off, and 95% had the right sign. So rev-vdW-DF2 missed our pass mark (0.5 eV and 15%). For 3 that burn two precursors' ligands, the mean absolute error was 5.53 eV (8.9% of the mean size) in rev-vdW-DF2, 4.46 (7.1%) in r²SCAN+rVV10, 5.67 (9.1%) in optB88-vdW and 4.88 (7.8%) in RPBE. So rev-vdW-DF2 missed our pass mark (the same).", "Against 15 barriers of small molecules on Ru, Rh, Ir and NiAl, derived from measurements (three are those of functionals that match molecular beams, one of them RPBE), the mean absolute error was 0.41 eV (46% of the mean size) in rev-vdW-DF2, 0.50 (55%) in r²SCAN+rVV10, 0.35 (39%) in optB88-vdW and 0.16 (18%) in RPBE. On average rev-vdW-DF2 put the 7 from the gas 0.56 eV (77%) too low, the 5 splittings on the surface 0.29 eV (31%) too low and the 3 recombinations 0.28 eV (22%) too high. In rev-vdW-DF2, 29 differences between them of over 0.2 eV (0.87 on average) were 58% off, and 86% had the right sign. So rev-vdW-DF2 missed our pass mark (0.2 eV and 25%, with differences under 50% off and 85% right in sign). RPBE met it. Trends between faces are barely tested. No measured case had a halogen, a precursor or a large ligand, or was on Mo or a silicide.", "Against 9 binding energies of H, O and small molecules on Ru, Rh and Ir, derived from measurements, the mean absolute error was 0.33 eV (29% of the mean size) in rev-vdW-DF2, 0.49 (43%) in r²SCAN+rVV10, 0.33 (29%) in optB88-vdW and 0.29 (25%) in RPBE. In rev-vdW-DF2, all of them were too strong. RPBE's error is mostly that of NH₃ and two alkanes, which it binds too weakly or not at all. So rev-vdW-DF2 missed our pass mark (0.2 eV and 25%, with differences under 50% off and 85% right in sign). Trends between faces are barely tested. No measured case had a halogen, a precursor or a large ligand, or was on Mo or a compound."], "this_network": {"fragments": 98, "steps": {"with a saddle": 131, "with no saddle on their lowest proposed path": 1, "with an estimated top": 3, "dropped, since a fragment of theirs falls apart by itself": 1}, "layers": 14}, "how_steps_are_given": "All are for the bare face, and count from reactants that lie apart, so crowding changes them. A rate is the constant times each reactant's coverage, and a landing's is for one site at its dose's pressure. The lists of fastest steps rank only scissions, chosen transfers and desorption, and not additions or most other reverse steps, which may be faster.", "cycle": {"simulation": "rev-vdW-DF2's at 400 °C", "outcome": "no growth of Cu, with solid C favoured", "route": "A closed route for one unit of film, which doesn't run at any useful rate. It's pieced together from the commonest steps in any of that simulation's cycles, with a preference for taking up a co-reactant and for ordinary by-products.", "net": {"reaction": "Cu(hfac)(vtms)(g) + 1/2 CH3CH(CH3)OH(g) → Cu(s) + Hhfac(g) + vtms(g) + 1/2 CH3C(CH3)O(g)", "electronic energy, and free energy at 200, 300 and 400 °C with each gas at 1 bar, in eV": {"rev-vdW-DF2": [0.34, -0.65, -0.84, -1.02], "r²SCAN+rVV10": [0.43, -0.55, -0.74, -0.92], "optB88-vdW": [0.42, -0.57, -0.75, -0.94], "RPBE": [0.18, -0.8, -0.99, -1.17]}, "by_other_methods": {"about": "Enthalpy at 298 K, partly from measurement. The gases and the solid's free atoms are in each method, in Gaussians, with rev-vdW-DF2's vibrations. It has no spin–orbit coupling, whose lowering of a heavy atom would put deposition further downhill. No rate or simulation uses it. Against the tabulated enthalpies of 12 reductions of gaseous halides and oxides by H₂, the mean absolute error was 0.46 eV (20% of the mean size) in ωB97M-V, 0.55 (23%) in ωB97M(2) and 0.35 (15%) in CCSD(T). So ωB97M-V missed our pass mark (0.5 eV and 15%). On the 26 reactions by which the slabs' methods were checked, the mean absolute error was 0.72 eV (21% of the mean size) in ωB97M-V, 0.85 (25%) in ωB97M(2) and 0.32 (9.4%) in CCSD(T). On the 3 that burn ligands, the mean absolute error was 1.68 eV (2.7% of the mean size) in ωB97M-V, 1.68 (2.7%) in ωB97M(2) and 0.32 (2.1%) in CCSD(T) (on the 1 that gave a value). No scored case had Rh or Ir.", "enthalpy_at_25_°C_eV": {"CCSD(T)": 0.73, "ωB97M-V": 0.29, "ωB97M(2)": 0.69}}}, "doses": [{"dose": "Cu(hfac)(vtms)", "sum": "Cu(hfac)(vtms)(g) → Cu(s) + 1/2 Hhfac(g) + 1/2 CF3C(O)CC(CF3)O* + vtms(g)", "steps": [{"step": "Cu(hfac)(vtms)(g) → Cu(hfac)(vtms)*", "rev-vdW-DF2": [-1.21, 0.0, 3.6, 3.6, 3.5], "r²SCAN+rVV10": [-1.69, 0.0, 3.6, 3.6, 3.5], "optB88-vdW": [-1.57, 0.0, 3.6, 3.6, 3.5], "RPBE": [0.81, 0.81, -10.1, -8.4, -7.2]}, {"step": "Cu(hfac)(vtms)* → Cu(vtms)* + hfac*", "rev-vdW-DF2": [0.3, 0.3, 10.7, 11.3, 11.7], "r²SCAN+rVV10": [0.18, 0.18, 11.9, 12.1, 12.2], "optB88-vdW": [0.41, 0.41, 9.4, 10.3, 10.9], "RPBE": [0.07, 0.07, 12.7, 12.7, 12.8], "bonds_at_the_saddle": "Cu–O 2.42 Å", "log10_prefactor": 13.9}, {"step": "hfac* → CF3C(O)CC(CF3)O* + H*", "times": "1/2", "rev-vdW-DF2": [0.37, 1.15, 1.7, 3.6, 4.9], "r²SCAN+rVV10": [0.22, 1.15, 1.8, 3.6, 4.9], "optB88-vdW": [0.46, 1.26, 0.6, 2.6, 4.1], "RPBE": [0.62, 1.3, 0.2, 2.3, 3.8], "bonds_at_the_saddle": "C–H 1.70 Å", "log10_prefactor": 13.7}, {"step": "hfac* + H* → Hhfac*", "times": "1/2", "rev-vdW-DF2": [0.1, 0.88, 4.4, 6.0, 7.1], "r²SCAN+rVV10": [0.54, 1.17, 1.4, 3.5, 5.0], "optB88-vdW": [0.1, 0.91, 4.1, 5.8, 6.9], "RPBE": [-0.38, 0.68, 6.5, 7.8, 8.6], "bonds_at_the_saddle": "O–H 1.37 Å", "log10_prefactor": 13.7}, {"step": "Hhfac* → Hhfac(g)", "times": "1/2", "rev-vdW-DF2": [0.47, 0.47, 12.9, 13.1, 13.1], "r²SCAN+rVV10": [0.67, 0.67, 10.7, 11.8, 12.5], "optB88-vdW": [0.66, 0.66, 10.8, 11.9, 12.6], "RPBE": [-0.35, 0.0, 13.0, 13.1, 13.1], "log10_prefactor": 17.2}, {"step": "Cu(vtms)* → Cu* + vtms*", "note": "Its top is the highest of several saddles.", "rev-vdW-DF2": [0.73, 0.81, 4.4, 5.9, 7.0], "r²SCAN+rVV10": [0.72, 0.84, 4.2, 5.7, 6.8], "optB88-vdW": [0.73, 0.79, 4.7, 6.2, 7.2], "RPBE": [1.13, 1.13, 0.9, 3.1, 4.6], "bonds_at_the_saddle": "Cu–C 3.09 Å", "log10_prefactor": 13.1}, {"step": "vtms* → vtms(g)", "rev-vdW-DF2": [0.59, 0.59, 11.5, 12.5, 13.1], "r²SCAN+rVV10": [0.9, 0.9, 8.2, 9.7, 10.8], "optB88-vdW": [0.66, 0.66, 10.7, 11.8, 12.6], "RPBE": [-0.61, 0.0, 13.0, 13.1, 13.1], "log10_prefactor": 17.7}, {"step": "Cu* → Cu(s)", "reaction_energy_eV": {"rev-vdW-DF2": -0.81, "r²SCAN+rVV10": -0.97, "optB88-vdW": -0.76, "RPBE": -0.7}}]}, {"dose": "CH3CH(CH3)OH", "sum": "1/2 CF3C(O)CC(CF3)O* + 1/2 CH3CH(CH3)OH(g) → 1/2 Hhfac(g) + 1/2 CH3C(CH3)O(g)", "steps": [{"step": "CH3CH(CH3)OH(g) → CH3CH(CH3)OH*", "times": "1/2", "rev-vdW-DF2": [-0.54, 0.0, 5.0, 5.0, 4.9], "r²SCAN+rVV10": [-0.72, 0.0, 5.0, 5.0, 4.9], "optB88-vdW": [-0.62, 0.0, 5.0, 5.0, 4.9], "RPBE": [0.18, 0.18, -0.6, -0.1, 0.3]}, {"step": "CH3CH(CH3)OH* → CH3CH(CH3)O* + H*", "times": "1/2", "rev-vdW-DF2": [-0.13, 1.09, 3.1, 4.8, 6.0], "r²SCAN+rVV10": [-0.41, 1.03, 3.8, 5.4, 6.5], "optB88-vdW": [-0.12, 1.13, 2.7, 4.5, 5.7], "RPBE": [0.24, 1.33, 0.6, 2.7, 4.3], "bonds_at_the_saddle": "O–H 1.40 Å", "log10_prefactor": 14.4}, {"step": "CH3CH(CH3)O* → CH3C(CH3)O* + H*", "times": "1/2", "rev-vdW-DF2": [0.55, 1.13, 3.2, 5.1, 6.3], "r²SCAN+rVV10": [0.63, 1.18, 2.7, 4.6, 6.0], "optB88-vdW": [0.6, 1.18, 2.7, 4.6, 6.0], "RPBE": [0.22, 1.15, 3.0, 4.9, 6.2], "bonds_at_the_saddle": "C–H 1.72 Å", "log10_prefactor": 15.0}, {"step": "CF3C(O)CC(CF3)O* + H* → hfac*", "times": "1/2", "rev-vdW-DF2": [-0.37, 0.78, 5.2, 6.7, 7.7], "r²SCAN+rVV10": [-0.22, 0.93, 3.7, 5.3, 6.5], "optB88-vdW": [-0.46, 0.8, 5.0, 6.5, 7.5], "RPBE": [-0.62, 0.67, 6.3, 7.6, 8.4], "bonds_at_the_saddle": "C–H 1.70 Å", "log10_prefactor": 13.5}, {"step": "hfac* + H* → Hhfac*", "times": "1/2", "values": "as above"}, {"step": "Hhfac* → Hhfac(g)", "times": "1/2", "values": "as above"}, {"step": "CH3C(CH3)O* → CH3C(CH3)O(g)", "times": "1/2", "rev-vdW-DF2": [0.45, 0.45, 12.1, 12.8, 13.1], "r²SCAN+rVV10": [0.64, 0.64, 10.0, 11.0, 11.7], "optB88-vdW": [0.52, 0.52, 11.4, 12.1, 12.7], "RPBE": [-0.22, 0.0, 13.0, 13.1, 13.1], "log10_prefactor": 16.7}]}]}, "competing_reactions": {"fastest_steps_of_each_reactant_and_ligand": {"Cu(hfac)(vtms)*": [{"step": "Cu(hfac)(vtms)* → Cu(vtms)* + hfac*", "values": "as above"}, {"step": "Cu(hfac)(vtms)* → Cu(hfac)(vtms)(g)", "rev-vdW-DF2": [1.21, 1.21, 5.1, 7.3, 8.7], "r²SCAN+rVV10": [1.69, 1.69, 0.1, 3.1, 5.2], "optB88-vdW": [1.57, 1.57, 1.3, 4.1, 6.0], "RPBE": [-0.81, 0.0, 13.0, 13.1, 13.1], "log10_prefactor": 17.9}, {"step": "Cu(hfac)(vtms)* + H* → Cu(vtms)* + Hhfac*", "note": "Its top is the highest of several saddles.", "rev-vdW-DF2": [0.4, 0.88, 4.7, 6.2, 7.3], "r²SCAN+rVV10": [0.72, 1.07, 2.7, 4.6, 5.9], "optB88-vdW": [0.51, 0.93, 4.1, 5.7, 6.9], "RPBE": [-0.31, 0.8, 5.5, 6.9, 7.9], "bonds_at_the_saddle": "Cu–O 2.01 Å, O–H 1.31 Å", "log10_prefactor": 14.0}], "CH3CH(CH3)OH*": [{"step": "CH3CH(CH3)OH* → CH3CH(CH3)OH(g)", "rev-vdW-DF2": [0.54, 0.54, 11.0, 11.8, 12.4], "r²SCAN+rVV10": [0.72, 0.72, 9.0, 10.2, 11.0], "optB88-vdW": [0.62, 0.62, 10.1, 11.1, 11.8], "RPBE": [-0.18, 0.0, 13.0, 13.1, 13.1], "log10_prefactor": 16.6}, {"step": "CH3CH(CH3)OH* → CH3CH(CH3)O* + H*", "values": "as above"}, {"step": "CH3CH(CH3)OH* → CH3C(CH3)OH* + H*", "rev-vdW-DF2": [0.96, 1.33, 0.4, 2.6, 4.1], "r²SCAN+rVV10": [0.82, 1.33, 0.4, 2.6, 4.1], "optB88-vdW": [1.02, 1.39, -0.2, 2.1, 3.7], "RPBE": [1.34, 1.42, -0.5, 1.7, 3.3], "bonds_at_the_saddle": "C–H 2.60 Å", "log10_prefactor": 14.3}], "vtms*": [{"step": "vtms* → vtms(g)", "values": "as above"}, {"step": "vtms* → Si(CH3)3* + CH2CH*", "rev-vdW-DF2": [0.44, 0.88, 2.6, 4.2, 5.4], "r²SCAN+rVV10": [0.26, 0.8, 3.5, 5.0, 6.0], "optB88-vdW": [0.54, 0.97, 1.7, 3.5, 4.7], "RPBE": [0.67, 1.17, -0.5, 1.6, 3.2], "bonds_at_the_saddle": "C–Si 2.49 Å", "log10_prefactor": 12.0}, {"step": "vtms* → Si(CH3)2(CHCH2)* + CH3*", "rev-vdW-DF2": [0.35, 1.42, -2.9, -0.3, 1.5], "r²SCAN+rVV10": [0.13, 1.32, -1.9, 0.6, 2.3], "optB88-vdW": [0.47, 1.54, -4.2, -1.4, 0.6], "RPBE": [0.72, 1.84, -7.4, -4.0, -1.7], "bonds_at_the_saddle": "Si–C 2.25 Å", "log10_prefactor": 12.2}], "hfac*": [{"step": "hfac* → CF2C(O)CHC(CF3)O* + F*", "rev-vdW-DF2": [0.14, 0.92, 3.3, 4.9, 6.0], "r²SCAN+rVV10": [-0.16, 0.85, 4.0, 5.5, 6.5], "optB88-vdW": [0.12, 0.87, 3.8, 5.3, 6.4], "RPBE": [0.69, 1.33, -1.2, 1.2, 2.9], "bonds_at_the_saddle": "C–F 1.93 Å", "log10_prefactor": 13.0}, {"step": "hfac* → CF3C(O)CC(CF3)O* + H*", "values": "as above"}]}, "the_precursor_alone": {"gases_given_off_less_taken_up_per_nm2": {"Cu(hfac)(vtms)(g)": -3.3, "vtms(g)": 3.3, "HF(g)": 2.0, "Cu(hfac)2(g)": 0.3, "C2H2(g)": 0.24, "Hhfac(g)": 0.067, "H2(g)": 0.0099}, "left_on_each_nm2": {"CF3C(O)CC(CF3)O*": 2.1, "CCO*": 1.1}, "one_of_its_routes": "Cu(hfac)(vtms)(g) → 1/2 Cu(s) + 1/2 Cu(hfac)2(g) + vtms(g)", "steps": [{"step": "Cu(hfac)(vtms)(g) → Cu(hfac)(vtms)*", "values": "as above"}, {"step": "Cu(hfac)(vtms)* → Cu(vtms)* + hfac*", "values": "as above"}, {"step": "Cu(vtms)* → Cu* + vtms*", "values": "as above"}, {"step": "Cu* + hfac* → Cu(hfac)*", "times": "1/2", "rev-vdW-DF2": [-0.62, 0.06, 11.7, 11.8, 11.9], "r²SCAN+rVV10": [-0.56, 0.12, 11.2, 11.4, 11.5], "optB88-vdW": [-0.59, 0.04, 12.0, 12.1, 12.1], "RPBE": [-1.07, 0.0, 12.4, 12.4, 12.4], "bonds_at_the_saddle": "Cu–O 3.89 Å", "log10_prefactor": 12.4}, {"step": "Cu(hfac)* + hfac* → Cu(hfac)2*", "times": "1/2", "rev-vdW-DF2": [-0.04, 0.06, 11.8, 11.9, 12.0], "r²SCAN+rVV10": [0.01, 0.12, 11.1, 11.3, 11.5], "optB88-vdW": [-0.16, 0.0, 13.0, 12.9, 12.8], "RPBE": [0.17, 0.21, 10.1, 10.5, 10.8], "bonds_at_the_saddle": "Cu–O 2.46 Å", "log10_prefactor": 12.4}, {"step": "Cu(hfac)2* → Cu(hfac)2(g)", "times": "1/2", "rev-vdW-DF2": [1.65, 1.65, 0.3, 3.3, 5.3], "r²SCAN+rVV10": [2.08, 2.08, -4.2, -0.5, 2.1], "optB88-vdW": [2.04, 2.04, -3.8, -0.1, 2.4], "RPBE": [-0.42, 0.0, 13.0, 13.1, 13.1], "log10_prefactor": 17.8}, {"step": "vtms* → vtms(g)", "values": "as above"}, {"step": "Cu* → Cu(s)", "times": "1/2", "values": "as above"}]}, "by_thermodynamics": {"Cu(hfac)(vtms)": {"reaction": "Cu(hfac)(vtms)(g) → SiO2(s) + Cu(s) + 33/4 C(s) + 7/4 CH4(g) + 6 HF(g)", "electronic energy, and free energy at 200, 300 and 400 °C with each gas at 1 bar, in eV": {"rev-vdW-DF2": [-8.85, -13.02, -13.82, -14.61], "r²SCAN+rVV10": [-8.83, -13.0, -13.8, -14.59], "optB88-vdW": [-8.92, -13.08, -13.89, -14.68], "RPBE": [-7.66, -11.83, -12.64, -13.43]}}, "CH3CH(CH3)OH": {"reaction": "CH3CH(CH3)OH(g) → 1/2 C(s) + 1/2 CO2(g) + 2 CH4(g)", "electronic energy, and free energy at 200, 300 and 400 °C with each gas at 1 bar, in eV": {"rev-vdW-DF2": [-0.65, -1.7, -1.89, -2.07], "r²SCAN+rVV10": [-0.63, -1.68, -1.87, -2.05], "optB88-vdW": [-0.7, -1.75, -1.94, -2.12], "RPBE": [-0.94, -1.99, -2.18, -2.36]}}}, "decomposition_in_the_gas": {"method": "Single points in Gaussian bases in our DFT code, on PBE0-D3(BJ) structures, for the single steps that a search with the learned potential OrbMol-v2 found likeliest. Saddles have transition-state theory's rates, and bonds that break without one a ceiling, from rejoining at every collision. Surfaces, chains and routes of several steps aren't counted, and can be far faster. Against 5 measured rates of silanes' and aluminium alkyls' eliminations at high pressure, the rates were off by a mean factor of 18.1 in ωB97M-V, 19.8 in PBE0-D3(BJ) and 86.0 in r²SCAN-D4. So ωB97M-V missed our pass mark (tenfold, with differences under 50% off and 85% right in sign). No transition metal's rate was checked, nor the slowing at low pressure. These rates aren't in the simulation.", "Cu(hfac)(vtms)": {"fastest_at_400_°C": "Cu(hfac)(vtms) → Cu(hfac) + vtms", "log10 of a ceiling on the calculated channels' forward rate per second at 200, 300 and 400 °C": {"ωB97M-V": [1.1, 4.4, 6.4], "PBE0-D3(BJ)": [-0.4, 3.1, 5.6], "r²SCAN-D4": [-4.1, 0.1, 3.0], "ωB97M(2)": [-2.0, 1.8, 4.5], "CCSD(T)": [-1.2, 2.4, 5.0]}}, "CH3CH(CH3)OH": {"fastest_at_400_°C": "CH3CH(CH3)OH → CH3CHCH2 + H2O", "log10 of the calculated channels' forward rate per second at 200, 300 and 400 °C": {"ωB97M-V": [-16.1, -10.9, -7.3], "PBE0-D3(BJ)": [-15.7, -10.5, -6.9], "r²SCAN-D4": [-14.0, -9.2, -5.6], "ωB97M(2)": [-16.6, -11.3, -7.6], "CCSD(T)": [-16.9, -11.6, -7.8]}}}}, "simulated_growth": {"RPBE": {"at_400_°C_where_the_cycles_give_no_growth": {"left_on_each_nm2": {}}}}, "one_simulated_cycle": {"about": "Only the largest amounts are given.", "doses": [{"dose": "Cu(hfac)(vtms)", "gases_given_off_less_taken_up": {}, "left_after_its_purge": {"CF3C(O)CC(CF3)O*": 2.1, "F*": 1.2, "CCO*": 1.2}}, {"dose": "CH3CH(CH3)OH", "gases_given_off_less_taken_up": {}, "left_after_its_purge": {"CF3C(O)CC(CF3)O*": 2.1, "F*": 1.2, "CCO*": 1.2}}]}}